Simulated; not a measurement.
{"formula": "Zr6CuGa2", "space_group": "P-62m", "property": "Bader charges", "method": {"name": "r²SCAN, with Bader's analysis of the density", "program": "our DFT code", "known_error": "In our tests on over 100 crystals, our DFT code's and VASP's mean charges of an element differed by 0.01 e in the median, and by about 0.3 e at most, in perchlorates, where our DFT code's match a calculation with all the electrons."}, "notes": ["Sites are numbered by element in the order of the structure's list, and are given only where an element's atoms differ by 0.05 e or more.", "A Bader charge is not an oxidation state: in a salt it's usually smaller, and in an alloy it also counts how the atoms share the space.", "Our own script averages the atoms' charges, and gives any maximum of the density on a bond between two like atoms of a non-metal or metalloid to those atoms.", "Electrons between the atoms, as in an electride, count as an atom's unless the density has a maximum there."], "structure": {"cell": {"a": 7.798, "c": 3.453}, "sites": [["Zr", "3f", 0.4035, 0, 0], ["Zr", "3g", 0.7393, 0, 0.5], ["Cu", "1a", 0, 0, 0], ["Ga", "2d", "1/3", "2/3", 0.5]], "relaxed_in": "r²SCAN", "starting_structure": "a calculated one from the Alexandria database"}, "values": {"mean_charges_e": {"Zr": 0.85, "Cu": -1.85, "Ga": -1.64}, "charges_of_unlike_sites_e": {"Zr1": 0.88, "Zr2": 0.83}, "mean_basin_volumes_Å3": {"Zr": 18.7, "Cu": 21.3, "Ga": 24.3}}, "ground_state": {"method": "r²SCAN", "program": "our DFT code", "energy_above_hull_meV_per_atom": 39, "magnetic_order": "none"}, "run_times": {"this_property": ["Our DFT code, r²SCAN single point with Bader charges (9 atoms, 686 k-points): 39 s on 4 vCPUs (AMD EPYC)."]}}